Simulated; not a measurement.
{"formula": "Mg3RhSn2", "space_group": "Immm", "property": "electric field gradients and quadrupole couplings", "method": {"name": "r²SCAN", "program": "dft", "known_error": "In our tests on 74 crystals, 83 quadrupole couplings of various elements lay typically 10% from the measured ones, and within 25% four times in five, though small ones can be far off."}, "notes": ["The gradients are for atoms at rest. Vzz is the tensor's principal value of largest size. A coupling is the size of eQVzz/h, for the isotope's tabulated quadrupole moment Q (Stone, IAEA, INDC(NDS)-0833, 2021). A site's number counts its element's sites in the structure's order.", "Spin–orbit coupling is left out, which can move the gradients at and beside Sn. In our tests it moved some heavy elements' by next to nothing, and Bi's in Bi₂Se₃ by over half."], "caution": "Some of these results are doubtful; see the notes after them.", "structure": {"cell": {"a": 4.178, "b": 4.314, "c": 13.743}, "sites": [["Mg", "2a", 0, 0, 0], ["Mg", "4j", 0.5, 0, 0.1528], ["Rh", "2c", 0.5, 0.5, 0], ["Sn", "4j", 0.5, 0, 0.3639]], "relaxed_in": "r²SCAN", "starting_structure": "a calculated one from the Alexandria database"}, "values": {"sites": {"Mg1": {"Vzz_1e21_V_per_m2": 0.53, "asymmetry": 0.73, "Vzz_axis": "along c", "isotope": "25Mg", "quadrupole_coupling_size_MHz": 2.55, "highest_NQR_line_MHz": 0.706}, "Mg2": {"Vzz_1e21_V_per_m2": -0.66, "asymmetry": 0.44, "Vzz_axis": "along c (towards a neighbouring Sn)", "isotope": "25Mg", "quadrupole_coupling_size_MHz": 3.19, "highest_NQR_line_MHz": 0.922}, "Rh": {"Vzz_1e21_V_per_m2": -1.01, "asymmetry": 0.61}, "Sn": {"Vzz_1e21_V_per_m2": -4.37, "asymmetry": 0.8}}}, "ground_state": {"method": "r²SCAN", "program": "dft", "energy_above_hull_meV_per_atom": 70, "magnetic_order": "none"}, "notes_on_the_results": {"notes": ["At Rh and Sn, a coarser mesh of k-points may change the gradient by up to a quarter, or by 0.04 × 10²¹ V/m² where it is small.", "Where the asymmetry is near 1, Vzz's sign and axis say little."]}, "run_times": {"this_property": ["r²SCAN single point with electric field gradients, 2 runs (6 atoms): 10 s (1,728 k-points) and 15 s (3,200 k-points) on 16 vCPUs (AMD EPYC)."]}}